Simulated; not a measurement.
{"material": "amorphous SiO₂/largely crystalline HfO₂ with an oxide layer of 75% V and 25% Sc", "family": "dipole layers between amorphous silica and largely crystalline hafnia", "design": {"dopant": "V", "codopant": "Sc", "share": 25}, "added_cations_1e14_per_cm2": {"Sc": 1.81, "V": 5.44}, "method": "Learned potentials made this structure. NEP89 quenched the two films, and PET-MAD relaxed them, and then, with every mass set to 25 u, melted the middle of the stack at 5000 K, held it at 3200 K for 4.5 ps, cooled it to 1400 K in 9 ps and then to 100 K, and relaxed it. r²SCAN at 500 eV (PAW, Γ point, dipole correction) then relaxed it for up to 12 steps, towards 0.12 eV/Å. Atoms tagged 0 stayed where the potentials put them, and those tagged 2 moved as one body. The undoped stacks' and crystalline oxides' values were calculated beforehand in the DFT code, with the same PAW files. A threshold shift is the vacuum step of a blank, which is the same stack with a layer of HfO₂, less this stack's.", "check_against_measurements": "This method missed its check: for six elements, differences between mean shifts were 0.32 V off, where 0.25 was allowed and predicting no change gives 0.44. That supports a large change's direction, and not its size. The other quantities are unchecked. Measured with Sc alone, in other stacks: −0.05 V for a whole film of its oxide, with fixed charge taken out (Adachi et al., ECS Transactions 11(4), 157, 2007). No measured shift was compared for V.", "limits": "There is no silicon channel, gate metal or fixed charge, and the layer was put at the interface by hand. The potentials have no explicit long-range electrostatics. PET-MAD's energies favour large dipoles more than r²SCAN's do, so it probably exaggerates differences between layers. The slab's free faces can set its gap. The melt's height is fixed by an assumed volume for each oxide, which the added thickness mostly repeats.", "note": "This is one small glass. Its step scatters from glass to glass by 0.6 to 1.2 V, depending on the layer, so only the mean of many is a prediction. A state's shares are as the DFT code divides it among the atoms, and another division would give other shares.", "zero_of_the_shifts": "The blank only adds HfO₂ to HfO₂, which should shift nothing, yet its vacuum step lies 0.26 ± 0.05 V from that of the stack with no layer, for an unknown cause. So the zero of these shifts is unsure by about that much, and those from the blank were mostly more negative than the measured ones. This layer's mean shift is negative from the blank and positive from the stack with no layer, so the calculation doesn't show which way it moves a threshold.", "threshold_shift_of_all_cells_V": {"mean": -0.127, "standard_error": 0.072, "cells": 121, "mean_from_the_stack_with_no_layer": 0.141}, "r2SCAN": {"vacuum_step_hafnia_less_silica_eV": -1.991, "slab_gap_eV": 2.371, "highest_filled_state_shares": {"O": 0.93, "Si": 0.0, "Hf": 0.04, "Sc": 0.0, "V": 0.02}, "lowest_empty_state_shares": {"O": 0.26, "Si": 0.0, "Hf": 0.02, "Sc": 0.01, "V": 0.71}, "threshold_shift_V": 0.095, "largest_force_left_eV_per_angstrom": 0.068, "dopants": {"Sc": {"effective_coordination_number": 4.46, "oxygen_bond_angstrom": 2.046, "share_of_its_oxygens_on_Si": 0.2, "share_of_its_oxygens_on_Hf": 0.6}, "V": {"effective_coordination_number": 4.19, "oxygen_bond_angstrom": 1.743, "share_of_its_oxygens_on_Si": 0.33, "share_of_its_oxygens_on_Hf": 0.46}}, "Si_O_Si_bridges": 43, "oxygens_on_one_Si": 10, "O_O_bonds": 0}, "structure_from_the_learned_potentials": {"cell_angstrom": [10.5, 10.5, 30.0], "elements": "O O O O Si Si O Si Si Si Si O O Si O O O O Si O O O Si O O O Si Si O Si Si Si Si O O O O Si O O O Si O Si O O O O Si O O O O O O Si Si O Si O O O O O Si O O O O Si O O Hf O O O O O O O O O O O O O O Hf O Hf O Hf O O Hf O O O O O Hf Hf O Hf O O O O O Hf O Hf Hf Hf O Hf O Hf O Hf O O O O O O Hf Hf Hf O Hf O O O Hf Hf Hf O O O O Hf Hf O O O O O O O O Sc O V V O O V Sc V V O O O O O O O O V", "tags": "11100110101111110100100100100100010101110111101110000011010011101010010111211112112221122211221212112121222222211222121212121112221211212112111211111111111111111111111111", "positions_angstrom": [[1.449, 3.643, 11.239], [9.051, 6.491, 15.546], [3.046, 3.854, 13.351], [1.158, 9.436, 7.497], [10.282, 9.322, 8.303], [5.656, 1.553, 13.226], [4.618, 8.798, 12.626], [3.871, 9.848, 6.811], [1.743, 3.127, 12.765], [7.702, 5.45, 6.762], [3.983, 0.121, 9.727], [4.374, 6.731, 11.085], [0.618, 3.414, 13.92], [7.794, 7.113, 11.699], [6.986, 8.479, 11.6], [8.816, 1.681, 16.387], [6.388, 6.367, 6.563], [2.608, 9.978, 13.915], [8.786, 3.986, 9.155], [4.925, 8.612, 6.641], [10.243, 4.576, 9.497], [4.45, 1.598, 9.132], [5.206, 7.167, 7.324], [9.467, 9.961, 12.245], [5.641, 7.363, 8.889], [8.546, 9.056, 5.723], [4.279, 7.206, 12.626], [4.771, 2.083, 7.619], [7.656, 3.997, 6.028], [1.202, 4.806, 10.152], [1.164, 9.407, 5.885], [3.706, 4.853, 8.219], [9.131, 0.048, 6.126], [4.915, 4.891, 9.341], [3.899, 6.18, 7.284], [8.043, 3.404, 10.481], [9.299, 10.493, 7.756], [7.885, 3.162, 12.086], [4.155, 1.346, 12.718], [6.346, 2.887, 12.588], [9.624, 7.906, 7.842], [10.133, 8.851, 11.317], [1.29, 6.18, 10.993], [9.151, 0.547, 13.378], [5.346, 9.985, 10.325], [0.422, 7.996, 5.477], [2.909, 10.476, 10.969], [6.923, 6.027, 10.856], [5.512, 6.228, 10.05], [3.931, 3.467, 7.387], [6.352, 2.299, 7.487], [4.395, 0.877, 6.576], [0.125, 0.099, 5.419], [2.744, 9.601, 5.626], [9.238, 7.505, 11.069], [2.827, 0.436, 12.573], [9.46, 7.758, 6.207], [0.933, 8.399, 12.172], [7.792, 2.586, 6.833], [8.871, 6.288, 5.986], [9.131, 4.012, 15.239], [8.689, 1.851, 12.56], [5.138, 6.316, 13.621], [8.246, 1.367, 5.844], [5.821, 9.528, 11.79], [8.867, 2.793, 8.044], [1.644, 1.52, 12.591], [2.251, 5.004, 8.918], [7.91, 5.144, 8.368], [1.28, 6.856, 12.445], [3.472, 9.816, 8.399], [0.01, 9.45, 9.878], [1.919, 2.427, 18.271], [3.324, 7.859, 18.664], [1.461, 9.566, 24.578], [3.253, 0.907, 18.899], [0.789, 0.744, 18.796], [8.368, 6.214, 20.895], [6.168, 0.486, 19.72], [6.704, 6.068, 24.581], [3.429, 9.538, 20.766], [2.681, 4.174, 18.965], [1.776, 7.816, 22.761], [9.519, 9.571, 24.528], [9.515, 6.075, 24.535], [8.446, 2.54, 20.948], [0.213, 6.108, 13.444], [5.556, 0.818, 24.149], [4.306, 4.325, 22.568], [8.148, 6.071, 23.059], [6.121, 8.18, 19.634], [4.405, 7.554, 20.466], [4.306, 0.818, 22.563], [7.032, 4.32, 22.765], [6.914, 6.222, 19.304], [7.03, 0.819, 22.765], [3.008, 6.106, 20.911], [4.262, 6.078, 24.526], [8.507, 9.465, 20.826], [3.514, 2.452, 16.743], [5.56, 4.32, 24.152], [4.405, 1.053, 20.482], [7.03, 7.82, 22.767], [4.187, 4.411, 20.414], [1.779, 0.818, 22.761], [9.558, 0.82, 22.575], [9.518, 2.569, 24.53], [6.705, 9.57, 24.581], [1.776, 4.322, 22.755], [2.894, 9.567, 23.045], [4.263, 9.571, 24.518], [10.007, 0.938, 20.379], [2.009, 9.651, 19.099], [0.313, 0.818, 24.156], [9.557, 4.322, 22.576], [5.556, 7.819, 24.153], [0.725, 8.04, 18.727], [0.314, 4.319, 24.156], [8.594, 0.847, 18.989], [0.311, 7.817, 24.159], [0.592, 9.604, 20.672], [1.46, 6.064, 24.579], [0.333, 5.954, 20.334], [1.461, 2.572, 24.572], [5.722, 5.921, 20.955], [6.202, 2.47, 17.486], [7.202, 2.364, 19.196], [2.896, 6.07, 23.047], [8.146, 9.57, 23.057], [4.263, 2.57, 24.517], [9.541, 4.38, 20.454], [6.704, 2.569, 24.576], [3.159, 2.604, 20.996], [8.126, 10.307, 14.441], [8.148, 2.569, 23.055], [9.882, 7.84, 20.417], [2.895, 2.571, 23.043], [5.545, 2.893, 20.207], [0.295, 2.903, 19.867], [9.558, 7.816, 22.575], [7.926, 4.366, 19.091], [10.184, 7.427, 16.951], [7.45, 9.57, 19.02], [4.305, 7.818, 22.565], [6.422, 0.264, 12.615], [1.254, 7.94, 15.65], [3.976, 8.348, 16.042], [2.176, 10.011, 16.894], [3.542, 5.843, 16.49], [8.555, 4.433, 12.816], [2.742, 6.855, 13.171], [3.917, 5.114, 14.549], [10.287, 1.058, 14.433], [5.103, 2.567, 16.18], [2.492, 9.118, 15.539], [4.779, 5.871, 18.873], [5.616, 1.487, 14.853], [10.221, 2.697, 15.284], [1.794, 6.058, 18.895], [4.461, 6.998, 17.263], [9.145, 5.622, 14.067], [0.792, 2.756, 16.617], [0.486, 5.747, 17.527], [5.326, 4.049, 15.475], [8.06, 6.781, 13.27], [8.589, 7.665, 18.705], [7.091, 10.054, 17.086], [6.117, 6.844, 17.158], [9.636, 9.462, 16.702], [8.454, 0.05, 16.151]]}, "structure_after_r2SCAN": {"cell_angstrom": [10.5, 10.5, 30.0], "elements": "O O O O Si Si O Si Si Si Si O O Si O O O O Si O O O Si O O O Si Si O Si Si Si Si O O O O Si O O O Si O Si O O O O Si O O O O O O Si Si O Si O O O O O Si O O O O Si O O Hf O O O O O O O O O O O O O O Hf O Hf O Hf O O Hf O O O O O Hf Hf O Hf O O O O O Hf O Hf Hf Hf O Hf O Hf O Hf O O O O O O Hf Hf Hf O Hf O O O Hf Hf Hf O O O O Hf Hf O O O O O O O O Sc O V V O O V Sc V V O O O O O O O O V", "tags": "11100110101111110100100100100100010101110111101110000011010011101010010111211112112221122211221212112121222222211222121212121112221211212112111211111111111111111111111111", "positions_angstrom": [[1.448, 3.71, 11.191], [9.14, 6.873, 15.454], [2.982, 3.976, 13.347], [1.158, 9.436, 7.497], [10.282, 9.322, 8.303], [5.667, 1.711, 13.075], [4.714, 8.867, 12.594], [3.871, 9.848, 6.811], [1.708, 3.244, 12.721], [7.702, 5.45, 6.762], [3.992, 0.133, 9.688], [4.382, 6.777, 11.07], [0.511, 3.516, 13.791], [7.818, 7.22, 11.664], [7.082, 8.622, 11.51], [8.793, 2.1, 16.206], [6.388, 6.367, 6.563], [2.754, 10.175, 13.756], [8.786, 3.986, 9.155], [4.925, 8.612, 6.641], [10.229, 4.624, 9.485], [4.45, 1.598, 9.132], [5.206, 7.167, 7.324], [9.579, 10.13, 12.171], [5.641, 7.363, 8.889], [8.546, 9.056, 5.723], [4.329, 7.292, 12.594], [4.771, 2.083, 7.619], [7.656, 3.997, 6.028], [1.184, 4.879, 10.125], [1.164, 9.407, 5.885], [3.706, 4.853, 8.219], [9.131, 0.048, 6.126], [4.91, 4.903, 9.355], [3.899, 6.18, 7.284], [8.045, 3.468, 10.481], [9.299, 10.493, 7.756], [7.939, 3.338, 12.09], [4.18, 1.581, 12.498], [6.398, 3.057, 12.548], [9.624, 7.906, 7.842], [10.181, 8.932, 11.305], [1.31, 6.251, 10.972], [9.242, 0.706, 13.298], [5.342, 9.982, 10.266], [0.422, 7.996, 5.477], [2.899, 10.552, 10.904], [6.932, 6.114, 10.864], [5.516, 6.246, 10.05], [3.931, 3.467, 7.387], [6.352, 2.299, 7.487], [4.395, 0.877, 6.576], [0.125, 0.099, 5.419], [2.744, 9.601, 5.626], [9.288, 7.582, 11.079], [2.87, 0.638, 12.433], [9.46, 7.758, 6.207], [0.982, 8.493, 12.157], [7.792, 2.586, 6.833], [8.871, 6.288, 5.986], [9.208, 4.402, 15.254], [8.759, 2.027, 12.547], [5.175, 6.41, 13.597], [8.246, 1.367, 5.844], [5.876, 9.614, 11.728], [8.867, 2.793, 8.044], [1.633, 1.635, 12.555], [2.251, 5.004, 8.918], [7.91, 5.144, 8.368], [1.328, 6.949, 12.413], [3.472, 9.816, 8.399], [0.061, 9.488, 9.858], [2.171, 2.838, 18.036], [3.661, 8.256, 18.362], [1.764, 9.995, 24.261], [3.557, 1.328, 18.585], [1.086, 1.142, 18.551], [8.662, 6.613, 20.586], [6.493, 0.89, 19.464], [7.007, 6.496, 24.263], [3.739, 9.962, 20.458], [2.963, 4.589, 18.692], [2.079, 8.244, 22.444], [9.822, 10.0, 24.211], [9.819, 6.504, 24.218], [8.737, 2.964, 20.627], [0.262, 6.237, 13.43], [5.86, 1.247, 23.832], [4.609, 4.754, 22.251], [8.451, 6.5, 22.741], [6.434, 8.577, 19.326], [4.727, 7.962, 20.169], [4.609, 1.247, 22.246], [7.335, 4.749, 22.448], [7.21, 6.615, 19.0], [7.334, 1.248, 22.447], [3.316, 6.531, 20.601], [4.565, 6.507, 24.209], [8.822, 9.898, 20.528], [3.586, 2.935, 16.426], [5.863, 4.748, 23.835], [4.714, 1.477, 20.161], [7.333, 8.249, 22.45], [4.493, 4.818, 20.108], [2.082, 1.247, 22.444], [9.861, 1.248, 22.257], [9.821, 2.998, 24.212], [7.008, 9.999, 24.263], [2.08, 4.751, 22.438], [3.197, 9.996, 22.727], [4.566, 9.999, 24.2], [10.277, 1.341, 20.09], [2.306, 10.056, 18.827], [0.617, 1.246, 23.838], [9.86, 4.751, 22.258], [5.859, 8.248, 23.836], [1.044, 8.422, 18.466], [0.617, 4.747, 23.839], [8.891, 1.259, 18.676], [0.614, 8.245, 23.842], [0.891, 10.001, 20.399], [1.763, 6.493, 24.262], [0.64, 6.367, 20.087], [1.764, 3.0, 24.255], [6.033, 6.35, 20.671], [6.274, 2.748, 17.282], [7.496, 2.777, 18.857], [3.2, 6.498, 22.73], [8.449, 9.998, 22.74], [4.566, 2.999, 24.2], [9.835, 4.802, 20.131], [7.008, 2.998, 24.259], [3.451, 3.018, 20.677], [8.16, 10.453, 14.298], [8.451, 2.998, 22.738], [10.207, 8.238, 20.138], [3.198, 3.0, 22.725], [5.86, 3.308, 19.917], [0.588, 3.313, 19.593], [9.862, 8.245, 22.257], [8.217, 4.764, 18.756], [10.368, 7.773, 16.758], [7.749, 9.974, 18.754], [4.609, 8.247, 22.248], [6.428, 0.418, 12.482], [1.436, 8.242, 15.47], [4.201, 8.641, 15.761], [2.43, 10.365, 16.661], [3.724, 6.158, 16.359], [8.603, 4.621, 12.789], [2.791, 6.957, 13.139], [3.916, 5.238, 14.502], [10.257, 1.183, 14.49], [5.217, 2.837, 15.95], [2.685, 9.393, 15.348], [5.097, 6.25, 18.599], [5.584, 1.628, 14.702], [10.193, 2.978, 15.26], [2.09, 6.456, 18.595], [4.73, 7.356, 16.984], [9.167, 5.857, 14.058], [0.847, 3.099, 16.492], [0.656, 6.094, 17.352], [5.55, 4.261, 15.197], [8.028, 6.954, 13.252], [8.89, 8.048, 18.439], [7.272, 10.41, 16.836], [6.387, 7.209, 16.86], [9.819, 9.849, 16.587], [8.646, 0.379, 15.926]]}, "run_times": ["melt and quench of 2 cells with the learned potential PET-MAD, 64 runs (170 atoms): 3,135 to 6,532 s each on 4 vCPUs (AMD EPYC).", "r²SCAN relaxation, 127 runs (170 atoms): 95 to 1,466 s each on 16 vCPUs (AMD EPYC, Intel Xeon).", "HSE06 single point, 4 runs (170 atoms): 606 to 835 s each on 16 vCPUs (AMD EPYC)."]}